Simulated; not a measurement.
{"formula": "Tl2Mn2Br7", "space_group": "P-1", "property": "orbital make-up of the electronic states", "method": {"name": "r²SCAN+U+rVV10 (U = 1.7 eV on Mn), with Löwdin's projections of the states", "program": "our DFT code", "known_error": "In our tests on eleven compounds of Cr to Ni, VASP's U, which acts on other orbitals than our DFT code's, gave the d states 1 to 9 points more of the valence edge, in one made the lowest empty state another band's, and moved the d states' centre up by up to 0.4 eV and the anion's p down by up to 0.6 in the five where those were compared, while another choice of orbitals often changes a share by 10 to 60% of itself."}, "notes": ["Our DFT code projects the states on free atoms' orbitals, made orthogonal by Löwdin's method, and our own script averages over energy, so counts and shares are approximate.", "A shell's centre is the mean energy of the middle 80% of its filled states, over all its element's atoms, and its marks are the means around their 10% and 90% points. Its count includes its share of the bonds, so a formally empty shell has one too.", "Energies are from the valence-band top, and states are counted down to −12 eV, or −17 for Tl 6s, Tl 6p and Br 4p. A shell may have gaps between its marks, so its centre is a mean and needn't be a level. Weight in a distant band can pull a mark far out, and the centre too.", "The U lowers the filled states of the shell that it acts on and raises the empty ones, so these figures depend on its size.", "The shares of the highest filled and the lowest empty state are means over any states that are degenerate with them. Those within 0.3 eV can differ, since a flatter band nearby can outweigh that state.", "The rest of the states lies in shells that aren't named, such as most elements' outer s, or in no orbital, as between the atoms. Most metals' empty p shells aren't projected on, so their neighbours' counts and shares take in part of that weight.", "These states are calculated without spin–orbit coupling, which would split Br 4p and Tl 6p.", "The remaining notes are on the crystal's structure and ground state.", "In our tests on five chlorides and bromides, the gap in r²SCAN with a U was up to 1.5 eV too narrow.", "r²SCAN+U+rVV10 can choose the wrong magnetic order, or give one to a crystal that really has none."], "caution": "The crystal's structure or ground state is in some doubt; see the notes after the results.", "values": {"filled_shells": {"Tl 6s": {"electrons_per_atom": 1.8, "centre_eV": -4.17, "lower_mark_eV": -5.8, "upper_mark_eV": -0.7}, "Tl 6p": {"electrons_per_atom": 0.9, "centre_eV": null, "lower_mark_eV": null, "upper_mark_eV": -1.6}, "Mn 3d": {"electrons_per_atom": 5.2, "centre_eV": -3.73, "lower_mark_eV": -4.6, "upper_mark_eV": -1.6}, "Br 4p": {"electrons_per_atom": 5.5, "centre_eV": -2.36, "lower_mark_eV": -4.4, "upper_mark_eV": -1.0}}, "shares_within_0.3_eV_of_the_valence_band_top_percent": {"Br 4p": 65, "Tl 6s": 28, "Mn 3d": 4, "Tl 6p": 1, "the rest": 2}, "shares_within_0.3_eV_of_the_conduction_band_bottom_percent": {"Br 4p": 61, "Tl 6s": 30, "Mn 3d": 5, "Tl 6p": 1, "the rest": 2}, "shares_of_the_highest_filled_state_percent": {"Br 4p": 67, "Tl 6s": 29, "Mn 3d": 2, "Tl 6p": 1, "the rest": 2}, "shares_of_the_lowest_empty_state_percent": {"Br 4p": 60, "Tl 6s": 28, "Mn 3d": 7, "Tl 6p": 1, "the rest": 3}}, "structure": {"cell": {"a": 5.54, "b": 9.053, "c": 13.543, "alpha": 97.43, "beta": 90.18, "gamma": 90.08}, "sites": [["Tl", "2i", 0.2448, 0.0117, 0.1647], ["Tl", "2i", 0.2498, 0.4158, 0.6654], ["Mn", "2i", 0.2499, 0.4342, 0.0899], ["Mn", "2i", 0.2524, 0.8845, 0.5609], ["Br", "2i", 0.2492, 0.0944, 0.4504], ["Br", "2i", 0.2491, 0.1631, 0.9918], ["Br", "2i", 0.2499, 0.5568, 0.9211], ["Br", "2i", 0.2504, 0.6263, 0.4809], ["Br", "2i", 0.2506, 0.3389, 0.26], ["Br", "2i", 0.2514, 0.7014, 0.1964], ["Br", "2i", 0.2518, 0.9791, 0.7435]], "relaxed_in": "r²SCAN+U+rVV10 (U = 1.7 eV on Mn)", "starting_structure": "a calculated one from the Alexandria database"}, "ground_state": {"method": "r²SCAN+U+rVV10", "program": "our DFT code", "energy_above_hull_meV_per_atom": 86, "magnetic_order": "antiferromagnetic"}, "notes_on_the_results": {"notes": ["Part of Tl 6p lies far down, among the s bands, which pull its lower mark down to −14.8 eV, and can pull its centre too, which comes out at −5.20 eV, so neither is given as a value.", "The remaining notes are on the crystal's structure and ground state.", "The crystal's relaxation began in space group C2/m with 11 atoms in the primitive cell, and didn't keep that symmetry.", "Against the structure on which the magnetic orders were first compared, the lowest one's relaxation shifts atoms by up to 3.99 Å.", "The electrons with a U may settle in several states, and this is the lowest that a search found in this cell.", "The ground state's band edges weren't searched for again with spin–orbit coupling, so its gap with that may be too wide."]}, "run_times": {"this_property": ["Our DFT code, r²SCAN+U+rVV10 single point with density of states (44 atoms, 48 k-points, 210-point k-mesh for the density of states, spin-polarised): 15 min on 16 vCPUs (Intel Xeon)."]}}